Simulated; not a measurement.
{"formula": "V4O7", "space_group": "P-1", "property": "each d shell's own U and V, and the gap and moments with them", "method": {"name": "linear response for U and V in r²SCAN, starting from the crystal as relaxed in r²SCAN+U (U = 1 eV on V)", "program": "dft", "settings": {"element": "V"}, "run_in": "r²SCAN+U+V", "as_run": ["The DFT code calculated U and V by linear response in r²SCAN, from small finite shifts of the levels, in the ground state's magnetic order and with no atom moved, and repeated that until they were self-consistent."], "by_quantity": ["band gap, spin moment of V: r²SCAN with its own U and V"], "in_general": "U, the repulsion within a d shell, and V, that with the ligands' p shells, come from their occupations' response to shifted levels, self-consistently in r²SCAN, on the ground state's structure and magnetic order. A U belongs to its functional and orbitals, here the 2+ ions'. Gaps missed measured ones by 0.4 eV on average in chlorides, bromides and chalcogenides, and 1 in oxides. MnF₂'s is over 3 eV too narrow. The DFT code calculates the states, their responses and each U and V. Our own scripts take means, gaps and orbitals' shares from its outputs, and the middle of any V that it gives only as a range.", "caveats": ["U and V are calculated, but the orbitals on which they act were chosen here partly for giving gaps nearer to some measured ones, perhaps including this crystal's."]}, "notes": ["The DFT code calculated U and V by linear response in r²SCAN, from small finite shifts of the levels, in the ground state's magnetic order and with no atom moved, and repeated that until they were self-consistent."], "values": {"mean_U_by_linear_response_in_r²SCAN_in_eV": 6.31, "mean_V_to_the_ligands_by_linear_response_in_r²SCAN_in_eV": 1.28, "band_gap_by_r²SCAN+U+V_in_eV": 3.0, "band_gap_by_r²SCAN+U_with_its_own_U_and_no_V_in_eV": 2.64, "largest_moment_of_an_atom_by_r²SCAN+U+V_in_μB": 1.52}, "structure": {"cell": {"a": 5.553, "b": 6.854, "c": 6.966, "alpha": 63.31, "beta": 71.54, "gamma": 76.48}, "sites": [["V", "2i", 0.193, 0.0972, 0.2565], ["V", "2i", 0.1868, 0.102, 0.7542], ["V", "2i", 0.2754, 0.6319, 0.5925], ["V", "2i", 0.2776, 0.6259, 0.0893], ["O", "2i", 0.03, 0.1689, 0.0155], ["O", "2i", 0.0852, 0.4001, 0.2513], ["O", "2i", 0.1656, 0.7726, 0.302], ["O", "2i", 0.2008, 0.944, 0.5727], ["O", "2i", 0.3576, 0.3294, 0.5929], ["O", "2i", 0.4041, 0.525, 0.8496], ["O", "2i", 0.4528, 0.8902, 0.8708]], "relaxed_in": "r²SCAN+U (U = 1 eV on V)", "starting_structure": "a measured one from the Crystallography Open Database"}, "notes_on_the_results": {"notes": ["U: V1 6.03, V2 6.41, V3 6.20 and V4 6.61 eV. V: V–O 1.39 eV at 1.74 Å and 0.89 to 0.95 eV at 2.15 Å, with 1.07 to 1.52 eV at lengths between.", "Raising the d levels of one V atom drives electrons out of its shell at 0.247 per eV with the potential held, and at 0.102 once the other electrons have responded, on average over the V atoms. U is roughly the difference of those two rates' reciprocals.", "Occupations of the natural d orbitals, out of 1: V1, 3.06 electrons, majority 0.99 × 2, 0.24, 0.18, 0.13 and minority 0.19, 0.16, 0.09, 0.05 × 2; V2, 2.91 electrons, majority 0.99, 0.36, 0.28, 0.23, 0.17 and minority 0.28, 0.25, 0.15, 0.13, 0.07; V3, 3.03 electrons, majority 0.99 × 2, 0.24, 0.19, 0.10 and minority 0.19, 0.17, 0.07, 0.05 × 2. The other atoms' are left out.", "Band gap: U and V give 3.00 eV, the same U alone gives 2.64 eV, and plain r²SCAN gives none.", "Moments within atomic spheres, with U and V, with the same U alone and with neither, in turn: V1 1.52, 1.52 and 1.36; V2 0.84, 0.86 and 0.92; V3 1.52, 1.53 and 1.39; V4 0.89, 0.91 and 1.02 μB.", "Within 0.3 eV of the k-mesh's band edges, the valence band is 69% O p and 29% V d, and the conduction band 88% V d and 10% O p. Here d is counted on the 2+ ions' orbitals. So large a U sinks the filled d levels too far: the top came out mostly O p even in oxides whose real top is a 3d shell's, such as LiCoO₂, so this can't show whether the real top is d or p.", "The valence band's top has the majority spin, by 0.77 eV, and the conduction band's bottom has the majority spin, by 1.12 eV."]}, "run_times": {"this_calculation": ["r²SCAN+U+V self-consistent Hubbard parameters by finite-difference linear response in the cell and a supercell, with ground states and bands (176 atoms, 1 k-point, spin-polarised): 87 min on 60 vCPUs (AMD EPYC)."]}}